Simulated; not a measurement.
{"formula": "C21H21ClSn", "space_group": "R3", "property": "spin–orbit splittings at the band edges", "method": {"name": "r²SCAN with spin–orbit coupling", "program": "dft", "known_error": "In our tests on 11 semiconductors with no atom heavier than tellurium, r²SCAN's split-off energies were typically 5% under the measured ones (in Carrier and Wei, arXiv:cond-mat/0403409), while its gaps are usually too narrow, and its spin splittings have had only one test against measurement (Sakano et al., arXiv:1205.3005)."}, "notes": ["The bands, and so the gap, were made self-consistent with spin–orbit coupling, with no atom moved.", "Coordinates of k are in the reciprocal axes of the conventional cell.", "The remaining notes are on the crystal's structure and ground state.", "In a crystal of molecules, the gap in r²SCAN+rVV10 was typically 35 to 45% narrower than by G₀W₀ in our tests."], "structure": {"cell": {"a": 16.713, "c": 5.742}, "sites": [["Sn", "3a", 0, 0, -0.0163], ["C", "9b", 0.0079, 0.516, 0.9001], ["C", "9b", 0.0136, 0.4539, 0.5268], ["C", "9b", 0.058, 0.8576, 0.9673], ["C", "9b", 0.0689, 0.8239, 0.1808], ["C", "9b", 0.0941, 0.5355, 0.4745], ["C", "9b", 0.1385, 0.1115, 0.9142], ["C", "9b", 0.14, 0.3632, 0.0742], ["H", "9b", 0.0125, 0.7962, 0.3057], ["H", "9b", 0.0824, 0.2054, 0.6408], ["H", "9b", 0.0796, 0.3485, 0.7346], ["H", "9b", 0.1503, 0.1044, 0.7304], ["H", "9b", 0.1388, 0.426, 0.115], ["H", "9b", 0.1574, 0.7989, 0.4003], ["H", "9b", 0.1852, 0.0994, 0.0219], ["Cl", "3a", 0, 0, 0.4071]], "relaxed_in": "r²SCAN+rVV10", "starting_structure": "a measured one from the Crystallography Open Database"}, "values": {"r²SCAN_gap_without_the_coupling_eV": 3.78, "r²SCAN_gap_with_the_coupling_eV": 3.75, "valence_top_at": "near k = (0, 0.03, 0.03)", "conduction_bottom_at": "near k = (0.96, 0.01, 0.26)", "valence_spin_splitting_meV": 3, "valence_spin_splitting_coefficient_α_eV_Å": "under 0.05", "conduction_spin_splitting_meV": 0}, "ground_state": {"method": "r²SCAN+rVV10", "program": "dft", "energy_above_hull_meV_per_atom": 148, "magnetic_order": "none"}, "notes_on_the_results": {"notes": ["Without the coupling, neither edge is a threefold level that lies clear of the other bands, so no split-off energy is given.", "Spins at the valence edge: the band's two branches lie 2.8 meV apart. The edge lies 0.037 Å⁻¹ from Γ, where time reversal makes them meet, and under 1 meV higher than the band there. Near Γ they have no splitting that is linear in k, or one with a coefficient under 0.05 eV Å. The fit gives about 0.040, which is too small to be resolved here.", "Spins at the conduction edge: the band's two branches lie within 1 meV of each other. The edge is a valley away from the k-points at which time reversal makes them meet, so it has no linear coefficient.", "The remaining notes are on the crystal's structure and ground state.", "Its volume ends 6% smaller than in the measured structure from which it began. The calculation leaves out thermal and zero-point expansion."]}, "run_times": {"this_property": ["r²SCAN single point (44 atoms, 28 k-points): 22 s on 4 vCPUs (Intel Xeon).", "r²SCAN single point (44 atoms, 112 k-points): 21 s on 16 vCPUs (Intel Xeon).", "r²SCAN single point with band energies, 3 runs (44 atoms, 28 k-points): from 27 s (bands at 54 k-points) to 49 s (bands at 76 k-points) on 16 vCPUs (Intel Xeon), summing to 1.8 min.", "r²SCAN+SOC single point with band energies (44 atoms, 28 k-points, with a search for the band edges over many further k-points): 1.8 min on 16 vCPUs (Intel Xeon).", "Together these used 63 vCPU-minutes."]}}